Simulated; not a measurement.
{"formula": "Fe2Ni2Ir", "space_group": "C2/m", "property": "Bader charges", "method": {"name": "r²SCAN, with Bader's analysis of the density", "program": "our DFT code", "known_error": "In our tests on over 100 crystals, our DFT code's and VASP's mean charges of an element differed by 0.01 e in the median, and by about 0.3 e at most, in perchlorates, where our DFT code's match a calculation with all the electrons."}, "notes": ["A Bader charge is not an oxidation state: in a salt it's usually smaller, and in an alloy it also counts how the atoms share the space.", "Our own script averages the atoms' charges, and gives any maximum of the density on a bond between two like atoms of a non-metal or metalloid to those atoms.", "Electrons between the atoms, as in an electride, count as an atom's unless the density has a maximum there.", "The values leave out spin–orbit coupling.", "The remaining notes are on the crystal's structure and ground state.", "r²SCAN puts the magnetic metals Cr, Fe and Co too low in energy beside many of their compounds, so one that has been made can seem unstable, most of all where that element is among its competing phases.", "The magnetic orders were compared without spin–orbit coupling, which is strong on Ir, and can change which is lowest.", "r²SCAN can give a metal moments that are too large, or that the real one lacks, and can choose the wrong order."], "values": {"mean_charges_e": {"Fe": 0.54, "Ni": -0.07, "Ir": -0.93}, "mean_basin_volumes_Å3": {"Fe": 10.3, "Ni": 11.1, "Ir": 17.6}}, "structure": {"cell": {"a": 7.979, "b": 3.642, "c": 5.697, "beta": 133.29}, "sites": [["Fe", "4i", 0.4096, 0, 0.2119], ["Ni", "4i", 0.197, 0, 0.5945], ["Ir", "2a", 0, 0, 0]], "relaxed_in": "r²SCAN", "starting_structure": "a calculated one from the Alexandria database"}, "ground_state": {"method": "r²SCAN", "program": "our DFT code", "energy_above_hull_meV_per_atom": 76, "magnetic_order": "ferromagnetic"}, "run_times": {"this_property": ["Our DFT code, r²SCAN single point with Bader charges (5 atoms, 1,512 k-points, spin-polarised): 44 s on 16 vCPUs (AMD EPYC)."]}}